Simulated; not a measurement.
{"formula": "La5Au2Bi", "space_group": "I4/mcm", "property": "relaxed structure and formation energy", "method": {"name": "r²SCAN", "program": "our DFT code", "known_error": "On alloys and other crystals with few anions or none in our tests, it missed measured formation enthalpies by 0.05 eV per atom and volumes by 1.5% on average. Its competing phases and elements may have used any of our builds. Put on one zero, their energies agreed within 0.13 meV per atom in nine of ten, but about one magnetic run in fifty ended in another state."}, "notes": ["A learned potential took the relaxation's first steps, and DFT finished it. No distortion of lower symmetry was looked for, except any that an order of spins or orbitals brings, so the crystal may be unstable against one.", "The values with spin–orbit coupling rest on a further run, with no atom moved and the spins started along c. All the others leave it out. In our tests on six compounds, our DFT code and VASP differed by 0.01 eV per atom on average in the coupling's effect on the formation energy.", "The hull is built from a list of measured and predicted phases of these elements, in the same method. Most of those were relaxed by a learned potential and then loosely by DFT, which in a few left the potential's cell as it was.", "In our tests the cohesive energies of 22 transition metals missed by 0.4 eV per atom on average, and a compound carries its elements' errors in proportion.", "Without spin–orbit coupling, which lowers free atoms of Tl, Pb, Bi and Po, the cohesive energy is too high.", "The states at the Fermi level are averaged over about 0.1 eV.", "A label such as La1 counts that element's sites, in the structure's order.", "The formation energy is relative to double hcp La, fcc Au and rhombohedral Bi.", "Our list of phases has no other structure of this formula, so none was compared."], "caution": "Some of these results are doubtful; see the notes after them.", "values": {"formation_energy_eV_per_atom": -0.775, "energy_above_hull_meV_per_atom": 30, "cohesive_energy_eV_per_atom": 4.37, "band_gap_eV": 0.0, "states_at_fermi_level_per_eV_per_atom": 0.94, "unenhanced_sommerfeld_coefficient_mJ_per_K2_per_mol_of_atoms": 2.22, "density_g_per_cm3": 8.52, "volume_Å3_per_atom": 31.6, "magnetic_order": "ferromagnetic", "kind_of_order_is_decided_in_this_method": true, "net_moment_μB_per_formula_unit": 1.12, "formation_energy_with_spin_orbit_eV_per_atom": -0.788, "band_gap_with_spin_orbit_eV": 0.0, "states_at_fermi_level_with_spin_orbit_per_eV_per_atom": 0.92, "dimensions_of_bonding": 3, "is_polar": false, "nearest_neighbours_Å": {"La–Au": 3.18, "La–Bi": 3.47}, "neighbours": {"La1": "4 Au at 3.31 Å, 2 Bi at 3.47 Å and 8 La at 3.78 Å", "La2": "3 Au (1 at 3.18 and 2 at 3.19 Å), 2 Bi at 3.56 Å and 7 La at 3.75 to 4.01 Å", "Au": "8 La (2 at 3.18, 4 at 3.19 and 2 at 3.31 Å) and 1 Au at 3.33 Å", "Bi": "10 La (2 at 3.47 and 8 at 3.56 Å)"}, "lowest_mixture_of_other_formulas": [{"formula": "La2Au", "space_group": "Pnma", "share_of_atoms": 0.375, "formation_energy_eV_per_atom": -0.632, "structure_is_from": "the Materials Project"}, {"formula": "La2Bi", "space_group": "I4/mmm", "share_of_atoms": 0.375, "formation_energy_eV_per_atom": -0.917, "structure_is_from": "the Materials Project"}, {"formula": "LaAu", "space_group": "Cmcm", "share_of_atoms": 0.25, "formation_energy_eV_per_atom": -0.9, "structure_is_from": "the Materials Project"}], "energy_above_that_mixture_meV_per_atom": 30}, "structure": {"cell": {"a": 8.535, "c": 13.881}, "sites": [["La", "4c", 0, 0, 0], ["La", "16l", 0.1553, 0.6553, 0.1419], ["Au", "8h", 0.362, 0.862, 0], ["Bi", "4a", 0, 0, 0.25]], "relaxed_in": "r²SCAN", "before_relaxation": {"source": "a calculated one, made by putting other elements into a structure from the Materials Project or the Crystallography Open Database and relaxing it with the learned potential PET-OMat", "space_group": "I4/mcm", "cell": {"a": 8.422, "c": 14.293}, "sites": [["La", "4c", 0, 0, 0], ["La", "16l", 0.155, 0.655, 0.1428], ["Au", "8h", 0.3639, 0.8639, 0], ["Bi", "4a", 0, 0, 0.25]]}}, "notes_on_the_results": {"notes": ["The relaxed crystal is itself among the listed phases, one built by analogy with a form of Tb₅Au₂Bi.", "DFT often gives a metal weak moments that the real one lacks, so this one's may not be real."]}, "run_times": {"relaxation_and_ground_state": ["The learned potential PET-MAD, first guess at the structure, which DFT may not use (16 atoms): 11 s on 4 vCPUs (AMD EPYC).", "Our DFT code, r²SCAN single point, 6 runs (16 atoms): from 13 s (75 k-points, light settings) to 2.7 min (75 k-points, spin-polarised, light settings) on 4 vCPUs (AMD EPYC), summing to 6.2 min.", "Our DFT code, r²SCAN single point, 5 runs (16 atoms): from 24 s (200 k-points) to 68 s (75 k-points, spin-polarised, light settings) on 16 vCPUs, summing to 3.9 min.", "Our DFT code, r²SCAN relaxation, 2 runs (16 atoms, 75 k-points): 15 s (4 steps) and 89 s (spin-polarised, 6 steps) on 16 vCPUs.", "Our DFT code, r²SCAN single point with band energies (16 atoms, 200 k-points, bands at 61 k-points, spin-polarised): 62 s on 16 vCPUs (AMD EPYC).", "Our DFT code, r²SCAN single point with density of states (16 atoms, 75 k-points, 600-point k-mesh for the density of states, spin-polarised): 1.9 min on 16 vCPUs (Intel Xeon).", "Our DFT code, r²SCAN+SOC single point with density of states (16 atoms, 75 k-points, 600-point k-mesh for the density of states): 3.2 min on 16 vCPUs (AMD EPYC).", "Together these used 3.6 vCPU-hours."]}}